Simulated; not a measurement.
{"formula": "Sr2OI2", "space_group": "Ibam", "property": "lattice thermal conductivity", "of": {"temperature_K": 600}, "method": {"name": "the phonons' Boltzmann equation with three-phonon, four-phonon and isotope scattering, and wave-like tunnelling between branches, on forces from r²SCAN+rVV10", "program": "The DFT code, phono3py 4.13 and FourPhonon 1.3, with our own scripts for the force constants", "known_error": "In our tests near 300 K, some in PBEsol, crystals that were too anharmonic for this method or had imaginary modes came out at 0.3 to 4 times the measured value."}, "notes": ["Wavevectors q are in the reciprocal axes of the conventional cell. After ≡ comes the shortest equivalent one.", "The values leave out spin–orbit coupling.", "The remaining notes are on the crystal's structure and ground state.", "The gap in r²SCAN+rVV10 is typically 20 to 30% too narrow, by our tests.", "With spin–orbit coupling a gap in r²SCAN+rVV10 is usually too narrow, so it needn't be nearer the real one than the gap without."], "caution": "Some of these results are doubtful; see the notes after them.", "structure": {"cell": {"a": 7.379, "b": 13.063, "c": 6.485}, "sites": [["Sr", "8j", 0.1719, 0.0902, 0], ["O", "4a", 0, 0, 0.25], ["I", "8j", 0.1513, 0.3493, 0]], "relaxed_in": "r²SCAN+rVV10", "starting_structure": "a measured one from the Crystallography Open Database"}, "values": {"conductivity_W_per_m_K": null}, "ground_state": {"method": "r²SCAN+rVV10", "program": "dft", "energy_above_hull_meV_per_atom": 0, "magnetic_order": "none"}, "notes_on_the_results": {"notes": ["The conductivity isn't settled, since at 600 K the calculated widths of its phonons are on average 9.6% of their frequencies, and we trust this perturbation theory only up to 8%. The fitted force constants give no imaginary phonon.", "The solution itself came to 0.56 W/(m K), as a mean over directions. That and the figures below may be far off, and count as no values. In our tests, crystals that were too anharmonic mostly came out at 0.4 to 0.9 times their measured conductivities, but CuI at 4 times. The force constants were fitted to the forces in 128 randomly displaced supercells, with Born charges found by perturbation theory with r²SCAN.", "By direction, the solution came to 0.35 W/(m K) along a, 0.43 along b and 0.91 along c.", "The heat capacity is 1.30 MJ/(m³ K). In displacements as large as classical thermal motion's, the cubic forces are 28% of the harmonic ones. The strongest bonds set that figure, which says little of a loosely held atom. Over all the modes, most of which carry little heat, the phonons' widths are on average 9.6% of their frequencies. Four-phonon collisions make 20% of the scattering of those that carry the heat.", "Half of the heat is carried by phonons below 44 cm⁻¹, and nine tenths below 294, in a spectrum that reaches 462 and whose widest gap runs from 203 to 285. Half is carried by free paths of over 1.5 nm, in modes that hold 4.9% of the heat capacity. Half is carried by phonons that are faster than 1.6 km/s, and half by those that live longer than 1.1 ps. These medians follow whichever modes still carry the heat, so more scattering can raise them. Those figures are of the mean over directions. In the worst one, half of the heat is carried by modes that hold 0.75% of the heat capacity, and the carriers' velocities have a median component that way of 1.1 km/s, and their lifetimes a median of 2.3 ps. In the best, those are 3.9%, 1.7 km/s and 0.78 ps.", "By frequency, in steps of 50 cm⁻¹ from zero, the shares of the heat are 52, 19, 14, 4, 0, 0, 0 and 5%, with 4% above 400. By branch, counted from the lowest at each wavevector, the first 6 carry 16, 16, 17, 2, 1 and 2%, and the other 24 together 45%.", "These are the 8 modes with the largest shares of the heat on this mesh of 990 wavevectors, each with its number of equivalent wavevectors, its frequency, speed and lifetime, and their joint share: branch 3 at q = (0, 1/5, 1/11), ×4, 22 cm⁻¹, 3.1 km/s, 11 ps, 2.4%; branch 3 at q = (1/9, 1/5, 1/11), ×8, 27 cm⁻¹, 3.1 km/s, 4.9 ps, 1.9%; branch 3 at q = (0, 0, 1/11), ×2, 18 cm⁻¹, 3.7 km/s, 11 ps, 1.9%; branch 3 at q = (1/9, 0, 1/11), ×4, 23 cm⁻¹, 3.4 km/s, 5.4 ps, 1.4%; branch 3 at q = (0, 1/5, 0), ×2, 17 cm⁻¹, 3.3 km/s, 7.2 ps, 1.1%; branch 1 at q = (0, 1/5, 0), ×2, 7 cm⁻¹, 1.3 km/s, 45 ps, 1.0%; branch 3 at q = (1/9, 0, 0), ×2, 13 cm⁻¹, 2.5 km/s, 11 ps, 1.0%; branch 3 at q = (1/9, 1/5, 0), ×4, 21 cm⁻¹, 3.0 km/s, 4.7 ps, 1.0%. The modes nearest Γ also stand for the longer waves that the mesh misses, so their shares, and those of the lowest frequencies, depend on the mesh. The four-phonon rates are sampled at random, so the lifetime and share of a mode that is scattered mostly that way can be far off.", "It would be 18% higher without four-phonon scattering, the same with one isotope of each element, and the same by relaxation times, which treat every collision as resisting the flow. Tunnelling between modes gives 34% of it, or 0.19 W/(m K), which is left out of the shares of the heat above. Our own correction for the longest sound waves, which phono3py's mesh samples poorly, gives 5% of the conductivity. In grains of 100 nm, whose walls scatter every phonon, it is 0.54 W/(m K), or 96% as much. That includes 0.19 W/(m K) of tunnelling, which was calculated again with the walls' scattering added to the modes' widths. Of the heat in those grains, tunnelling aside, half is carried below 53 cm⁻¹ and nine tenths below 315, and the lowest three branches carry 45%. With tunnelling, the conductivity within such a grain is 0.33 W/(m K) along a, 0.41 along b and 0.87 along c. Tunnelling isn't calculated again for the mean values without four-phonon scattering and with one isotope of each element, but is held at 0.19 W/(m K).", "By the fitted force constants, the lowest optical mode at Γ is 50 cm⁻¹, with 72% of its kinetic energy on I and 26% on Sr; and the lowest mode of the waves that double the cell, at the zone-boundary point q = (0, 0, 1) ≡ (0, 1, 0), is 17 cm⁻¹, moving the atoms mostly along a, with 60% of its kinetic energy on Sr and 36% on I. Under 40 cm⁻¹ the fit can be off by tens of cm⁻¹, and can hide a weak instability. A mode can be low because its atoms are heavy, so these shares needn't show which atom is held most loosely.", "At 600 K its phonons are strongly damped. Heat then also shifts their frequencies, which is left out, and can change the value by a third or more.", "A separate calculation of its harmonic spectrum, by frozen waves, found no imaginary mode at its own wavevectors."]}, "run_times": {"this_property": ["Drawing of randomly displaced supercells: 1 s on 4 vCPUs (Intel Xeon).", "r²SCAN+rVV10 single point, 46 runs: from 9 s (40 atoms, 4 k-points) to 22 s (50 atoms, 9 k-points) on 16 vCPUs, summing to 10 min.", "r²SCAN+rVV10 single point, 86 runs: from 11 s (40 atoms, 2 k-points) to 32 s (50 atoms, 2 k-points) on 4 vCPUs (AMD EPYC), summing to 31 min.", "r²SCAN DFPT permittivity and Born charges with their ground state (10 atoms, 32 k-points, further k-points of its own for the field's response): 10 s on 16 vCPUs (AMD EPYC).", "phono3py and FourPhonon, phonon Boltzmann transport with three-phonon scattering and randomly sampled four-phonon processes, after a fit of force constants to given forces (10 atoms, 990 three-phonon q-points): 3.6 min on 16 vCPUs (AMD EPYC).", "Together these used 5.8 vCPU-hours."]}}